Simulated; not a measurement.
{"formula": "Ba3Au2In4", "space_group": "C2/m", "property": "surface energy and work function", "of": {"face": "(0 0 1)", "termination": "Ba, with In at 0.11 Å beneath it as cut"}, "method": {"name": "r²SCAN on a slab", "program": "dft", "known_error": "In our r²SCAN tests, work functions were 0.2 eV too low on average and up to 0.7 (37 faces of 16 crystals), and five elements' mean surface energies within 21% of measurement; compounds' are untested."}, "notes": ["The surface stress is rough: in our test on one face of a metal, it went from 0.8 to 1.9 N/m with the mesh and the thickness.", "The cut breaks 13.1 Ba–In (3.78 Å), 6.6 Ba–Au (3.41 Å) and 3.3 In–In (3.06 Å) bonds per nm², for the two new faces together.", "The slab is bare and stoichiometric. A learned potential (PET-OMat) chose its cut and starting positions, from which r²SCAN relaxed it. A reconstruction may have been missed, and no other thickness was tried.", "The values leave out spin–orbit coupling."], "structure": {"cell": {"a": 12.435, "b": 4.909, "c": 9.842, "beta": 111.12}, "sites": [["Ba", "2a", 0, 0, 0], ["Ba", "4i", 0.3137, 0, 0.3625], ["Au", "4i", 0.4017, 0, 0.7329], ["In", "4i", 0.0122, 0, 0.3509], ["In", "4i", 0.2525, 0, 0.9129]], "relaxed_in": "r²SCAN", "starting_structure": "a calculated one from the Alexandria database", "slab": {"atoms": 18, "thickness_A": 18.4, "surface_cell": {"a": 4.91, "b": 6.68, "gamma": 111.5}}}, "values": {"surface_energy_J_per_m2": 0.58, "work_function_eV": 2.74, "tensile_surface_stress_averaged_over_directions_N_per_m": 0.8, "outer_atoms_move_out_from_slab_middle_A": {"Ba": 0.04}}, "ground_state": {"method": "r²SCAN", "program": "dft", "energy_above_hull_meV_per_atom": 36, "magnetic_order": "none"}, "notes_on_the_results": {"notes": ["Another cut of this face gives 0.47 J/m², as the mean of its two sides."]}, "run_times": {"this_property": ["The learned potential PET-OMat, first guess at the structure, which DFT may not use (9 atoms): 10 s on 4 vCPUs (AMD EPYC).", "The learned potential PET-OMat, screening and relaxations of candidate slabs, 3 runs (at most 112 atoms): from 83 s (1 face) to 4.5 min (15 faces) on 16 vCPUs (AMD EPYC), summing to 7.8 min.", "r²SCAN relaxation in a fixed cell, 7 runs (cell with vacuum): from 47 s (18 atoms, 64 k-points, 8 steps) to 6.5 min (54 atoms, 16 k-points, 11 steps) on 16 vCPUs, summing to 21 min.", "r²SCAN single point, 12 runs: from 42 s (18 atoms, 121 k-points, cell with vacuum) to 3.1 min (54 atoms, 36 k-points, cell with vacuum) on 16 vCPUs, summing to 18 min.", "Together these used 13 vCPU-hours.", "These runs were for 7 cuts of its faces together."]}}